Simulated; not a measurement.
{"formula": "Cu2ZnSnS4", "space_group": "I-4", "property": "doping limits", "method": {"name": "r²SCAN supercells of the charged native defects, at one k-point, corrected for their size, and set against HSE06's band edges", "program": "VASP 6.6.1, with our DFT code for the band edges and the permittivity, and pydefect 0.10.1 for the correction", "known_error": "Where two crystals' limits differed by 0.75 eV or more, the one with the lower value had reached the higher measured carrier density in 26 of 26 p-type pairs, mostly against three oxides, and 36 of 47 n-type ones, and in wide gaps the limits can be too hopeful by 0.7 eV or more."}, "notes": ["The limits are from vacancies of Cu, Zn, Sn and S; interstitial Cu, Zn, Sn and S; the antisites S on Cu, S on Zn, S on Sn, Cu on S, Zn on S, Zn on Cu, Sn on Cu, Sn on Zn, Cu on Zn, Cu on Sn, Zn on Sn and Sn on S. Net charges are in brackets, with any spin. With its electrons paired, each is taken at its usual charges, or, if it has none, at growing charges of both signs, up to one that is too great for it, and beyond 4 only as far as its ions' full charges lead. Unpaired electrons are tried where one of those states has a level for them. A listed state needn't be the defect's stable one anywhere in the gap, and at a high charge may include carriers that the host traps beside it. The supercell has 48 atoms, and its images lie 10.1 Å apart. There, at one mean-value k-point, away from Γ, VASP relaxed 73 defect structures with PBEsol, and then, with r²SCAN, each defect's best at each charge that it held. A relaxation stops, often at its first step in the second functional, once it is predicted to gain under 4 meV more in the first or 8 meV in the second, and that gain is counted. One that runs out of steps may have up to 50 meV left. The size correction (after Kumagai and Oba) uses a static permittivity of 10.8 to 11.3 by axis, from our DFT code's perturbation theory with r²SCAN. That functional gives this crystal a direct gap of only 0.48 eV, so the permittivity is a rough one, from a coarse k-mesh that avoids the points of high symmetry.", "A limit is the Fermi level at which the first of these native defects costs nothing, and says nothing of whether a dopant dissolves or is shallow.", "The remaining notes are on the crystal's structure and ground state.", "r²SCAN puts Cu's and Ag's filled d levels too high, so such a compound's gap is typically 0.6 to 1.1 eV too narrow, and can close."], "structure": {"cell": {"a": 5.414, "c": 10.823}, "sites": [["Cu", "2a", 0, 0, 0], ["Cu", "2c", 0, 0.5, 0.25], ["Zn", "2b", 0, 0, 0.5], ["Sn", "2d", 0, 0.5, 0.75], ["S", "8g", 0.2422, 0.2642, 0.3791]], "relaxed_in": "r²SCAN", "starting_structure": "a measured one from the Crystallography Open Database"}, "values": {"host_band_gap_eV": 1.31, "p_type_limit_above_valence_band_eV": 0.22, "n_type_limit_below_conduction_band_eV": 0.46, "growth_for_these_limits": "the best for each doping"}, "ground_state": {"method": "r²SCAN", "program": "our DFT code", "energy_above_hull_meV_per_atom": 2, "magnetic_order": "none"}, "notes_on_the_results": {"notes": ["Aligned by the mean electrostatic potential, HSE06's valence-band top lies 0.68 eV below r²SCAN's, and its conduction-band bottom 0.13 eV above r²SCAN's, whose gap is 0.49 eV with the supercell's settings. These values leave out spin–orbit coupling, which hardly changes the ground state's gap. The chemical potentials are bounded by the crystal's competing phases, calculated in our DFT code with r²SCAN at 0 K. Any lower form of its own formula is ignored. These energies put the crystal 2 meV per atom above its competing phases of other formulas, which is within the functional's error, so it is taken as level with them, which narrows the chemical potentials' range or fixes them.", "p-type limit: 0.22 eV, counted from the valence-band top into the gap. With the Fermi level there, Zn on Cu (+) costs nothing. By HSE06's edges that is too near the edge to tell whether p-type doping is hindered. This is with chemical potentials, counted from the elements at 0 K, of −0.33 eV for Cu, −1.46 eV for Zn, −0.47 eV for Sn and −0.50 eV for S, in equilibrium with solid SnS from the Materials Project, solid ZnS from the Materials Project, solid Cu₃SnS₄ from Alexandria and solid Sn₂S₃ from the Materials Project. The limit depends on how stable solid Cu₃SnS₄ really is, for which only a predicted structure was used.", "In that growth, with the Fermi level at the valence-band top, the formation energies, in the order in which the donors would pin it, are −0.22 eV for Zn on Cu (+), −0.03 eV for Sn on Zn (2+), 0.89 eV for Sn on Cu (3+), 1.01 eV for Sn on Cu (2+, spin 1/2), 0.60 eV for Sn on Zn (+, spin 1/2), 1.71 eV for interstitial Zn (2+), 0.91 eV for interstitial Cu (+), 2.40 eV for interstitial Sn (2+), 1.32 eV for Sn on Cu (+), 1.88 eV for Cu on S (+), 3.79 eV for Zn on S (2+), 2.56 eV for interstitial Zn (+, spin 1/2), 2.69 eV for S on Cu (+), 3.37 eV for interstitial Sn (+, spin 1/2) and 3.53 eV for Zn on S (+, spin 1/2). Where a defect costs more at a greater charge, by these energies it never takes that charge with the Fermi level in the gap. Zn on Cu (+) has 4 S at 2.34 Å, where Cu had 4 S at 2.30 Å.", "n-type limit: 0.46 eV, counted from the conduction-band bottom into the gap. With the Fermi level there, Cu on Zn (−) costs nothing. This is in the same growth.", "In that growth, with the Fermi level at the conduction-band bottom, the formation energies, in the order in which the acceptors would pin it, are −0.46 eV for Cu on Zn (−), −0.20 eV for the Cu vacancy (−), 0.01 eV for the Zn vacancy (2−), 0.10 eV for Zn on Sn (2−), 0.61 eV for Cu on Sn (2−, spin 1/2), 1.20 eV for Cu on Sn (3−), 3.34 eV for the Sn vacancy (4−), 2.59 eV for the Sn vacancy (3−, spin 1/2), 0.96 eV for the Zn vacancy (−, spin 1/2), 0.98 eV for Zn on Sn (−, spin 1/2), 5.10 eV for Zn on S (4−), 3.11 eV for Sn on S (2−), 3.22 eV for interstitial S (2−), 3.85 eV for Zn on S (2−), 2.24 eV for Cu on S (−), 2.97 eV for Sn on S (−, spin 1/2), 3.08 eV for interstitial S (−, spin 1/2) and 3.65 eV for Zn on S (−, spin 1/2). Where a defect costs more at a greater charge, by these energies it never takes that charge with the Fermi level in the gap. Cu on Zn (−) has 4 S at 2.28 Å, where Zn had 4 S at 2.34 Å.", "The S vacancy (2+), the S vacancy (+), interstitial Sn (4+), interstitial Sn (3+), S on Cu (3+), S on Cu (2+), S on Zn (4+), S on Zn (2+), S on Zn (3+), S on Zn (+), S on Sn (2+), S on Sn (+), Cu on S (3+), Cu on S (2+), Zn on S (4+) and Zn on S (3+) are left out, since each doesn't hold that charge here, and takes electrons from the valence band or from distant atoms. The S vacancy (2−), the S vacancy (−), Cu on S (3−), Cu on S (2−) and Zn on S (3−) are left out, since each doesn't hold that charge here, and gives electrons to the conduction band or to distant atoms. Whether a defect holds a charge was tested only in PBEsol or r²SCAN, so a state that is left out might be held with the Fermi level between r²SCAN's band edge and HSE06's. The p-type limit lies beyond r²SCAN's own band edge, so such a state could pin the Fermi level sooner. A hole or an electron in a wide orbital that is made of a band's own states is taken to move with that band's edge from r²SCAN to HSE06. The formation energies above include that change, which is 1.36 eV for Zn on S (2+), 0.68 eV for Zn on S (+, spin 1/2), 0.68 eV for the Zn vacancy (−, spin 1/2) and 0.68 eV for Zn on Sn (−, spin 1/2)."]}, "run_times": {"this_property": ["Our DFT code, HSE06 single point with band energies (8 atoms, 5×5×5 k-mesh, bands at 1 k-point): 61 s on 16 vCPUs (AMD EPYC).", "Our DFT code, r²SCAN single point with band energies (8 atoms, 128 k-points, bands at 4 k-points): 10 s on 4 vCPUs (AMD EPYC).", "Our DFT code, r²SCAN DFPT permittivity and Born charges with their ground state (8 atoms, 4×4×4 k-mesh): 4.4 min on 4 vCPUs (AMD EPYC).", "Our DFT code, r²SCAN DFPT Γ-point phonons with their ground state (8 atoms, 4×4×4 k-mesh): 4.3 min on 16 vCPUs (AMD EPYC).", "pydefect, finite-size charge corrections, 107 runs: 1 to 5 s each on 4 vCPUs, summing to 4.7 min.", "Its runs, timed or not, include those on the perfect crystal, and any on an element, but not those behind its hull of competing phases."]}}